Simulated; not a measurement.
{"formula": "Tm2S3", "space_group": "Ia-3", "property": "elastic stiffness", "method": {"name": "r²SCAN, from the stresses under strains of about 1% with the atoms relaxed, at 0 K", "program": "our DFT code", "known_error": "In our tests of r²SCAN on semiconductors and insulators without moments, the bulk modulus was typically 6% from the measured one (167 crystals), and the shear modulus 4%, mostly too high (57)."}, "notes": ["The constants are the independent ones, in Voigt's notation.", "The first three moduli are a polycrystal's, as Hill's means of Reuss's and Voigt's bounds, and they give the sound speeds and the Debye temperature. The hydrostatic bulk modulus is a single crystal's, in the limit of zero pressure. The minimum conductivity is Cahill's estimate of what vibrations alone would carry in the same solid fully disordered, at high temperature, and isn't the crystal's.", "An elastically stable crystal can still have unstable vibrations.", "With 4f held in the core, any softening from those electrons' order or their response to a strain is left out. In our tests on 19 such crystals of trivalent lanthanides, eight of them elements, the bulk modulus was typically 4% from the measured one.", "The remaining notes are on the crystal's structure and ground state.", "Tm is calculated as trivalent, with its 4f electrons held in the core, so their moment and levels are left out. Its PAW file is pslibrary's, regenerated with an added f projector that was set by agreement with VASP.", "Tm's empty 4f level may really lie below the conduction band, and narrow the gap.", "The gap in r²SCAN is usually too narrow, unless a real 4f level lies inside it."], "structure": {"cell": {"a": 12.488}, "sites": [["Tm", "8a", 0, 0, 0], ["Tm", "24d", 0.2981, 0, 0.25], ["S", "48e", 0.0892, 0.1434, 0.6335]], "relaxed_in": "r²SCAN", "starting_structure": "a measured one from the Crystallography Open Database"}, "values": {"bulk_modulus_GPa": 73.5, "shear_modulus_GPa": 31.3, "young_modulus_GPa": 82.2, "poisson_ratio": 0.31, "elastically_stable": true, "elastic_constants_GPa": {"C11": 112, "C12": 54.2, "C44": 33.0}, "density_g_per_cm3": 5.92, "hydrostatic_bulk_modulus_GPa": 73.5, "bulk_modulus_bounds_GPa": [73.5, 73.5], "shear_modulus_bounds_GPa": [31.2, 31.4], "universal_anisotropy_index": 0.02, "bulk_over_shear_modulus": 2.35, "young_moduli_along_x_y_z_GPa": [76.6, 76.6, 76.6], "linear_compressibilities_along_x_y_z_per_TPa": [4.54, 4.54, 4.54], "longitudinal_sound_speed_km_per_s": 4.41, "transverse_sound_speed_km_per_s": 2.3, "mean_sound_speed_km_per_s": 2.57, "debye_temperature_K": 264, "minimum_lattice_thermal_conductivity_W_per_m_K": 0.6}, "measured": ["Measured on Tm2S3 (phase not stated): density 6.27 g/cm³ (pycnometry).", "Measured on Tm2S3 (Ho2S3 type, P21/m): density 6.27 g/cm³."], "ground_state": {"method": "r²SCAN", "program": "our DFT code", "energy_above_hull_meV_per_atom": 0, "magnetic_order_without_4f_moments": "none"}, "run_times": {"this_property": ["Our DFT code, r²SCAN relaxation in a fixed cell for the elastic constants, 2 runs (40 atoms, 3×3×3 k-mesh, 4 steps): 29 to 42 s each on 16 vCPUs (AMD EPYC).", "Our DFT code, r²SCAN relaxation in a fixed cell for the elastic constants (40 atoms, 3×3×3 k-mesh, 2 steps): 24 s on 4 vCPUs (AMD EPYC 9R45).", "Together these used 21 vCPU-minutes."]}}